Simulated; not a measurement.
{"formula": "Na3AsSe3", "space_group": "P2_13", "property": "band gap", "method": {"name": "HSE06, without phonons or spin–orbit coupling, but for the values that name the coupling", "program": "dft", "known_error": "In our tests on 150 semiconductors to which it gave 1 to 4 eV, HSE06 missed the measured gap by 0.3 eV on average, and was up to about 1 eV too narrow in ionic ones."}, "notes": ["HSE06's band edges were sought on its k-mesh, at points where the ground state's bands lie at or near their edges, and where its own levels pointed to a narrower gap. So a place that symmetry doesn't fix is usually taken from those bands, and is only rough.", "In our tests on 16 gaps under 4 eV, HSE06 with the coupling was 0.2 eV narrower than measured on average, and it can be 1 eV narrower in an ionic crystal.", "Coordinates of k are in the reciprocal axes of the conventional cell."], "values": {"band_gap_eV": 2.83, "gap_type": "indirect", "valence_top_at": "near k = (0.2, 0.2, 0.2)", "conduction_bottom_at": "near k = (0.4, 0.4, 0.4)", "least_direct_gap_eV": 2.89, "least_direct_gap_at": "near k = (0.4, 0, 0.27)", "band_gap_with_spin_orbit_eV": 2.76}, "structure": {"cell": {"a": 8.814}, "sites": [["Na", "4a", 0.0829, 0.0829, 0.0829], ["Na", "4a", 0.3142, 0.3142, 0.3142], ["Na", "4a", 0.8231, 0.8231, 0.8231], ["As", "4a", 0.5294, 0.5294, 0.5294], ["Se", "12b", -0.0006, 0.2294, 0.3884]], "relaxed_in": "r²SCAN+rVV10", "starting_structure": "a calculated one from the Materials Project"}, "ground_state": {"method": "r²SCAN+rVV10", "program": "dft", "energy_above_hull_meV_per_atom": 0, "band_gap_eV": 2.34, "magnetic_order": "none"}, "notes_on_the_results": {"notes": ["At their nearest, the two edges' k-points lie 0.25 Å⁻¹ apart.", "The gap with spin–orbit coupling is HSE06's, less the 0.07 eV that the coupling takes from the gap in r²SCAN on this structure."]}, "run_times": {"this_property": ["HSE06 single point with band energies (28 atoms, 3×3×3 k-mesh, bands at 7 k-points): 83 s on 32 vCPUs (AMD EPYC).", "r²SCAN single point (28 atoms, 3×3×3 k-mesh): 18 s on 4 vCPUs (AMD EPYC 9R14).", "r²SCAN single point (28 atoms, 54 k-points): 35 s on 4 vCPUs (AMD EPYC).", "r²SCAN single point with band energies, 2 runs (28 atoms, 3×3×3 k-mesh): 24 s (bands at 33 k-points) and 37 s (bands at 41 k-points) on 16 vCPUs (AMD EPYC).", "r²SCAN+SOC single point with band energies (28 atoms, 3×3×3 k-mesh, with a search for the band edges over many further k-points): 2.3 min on 16 vCPUs (AMD EPYC).", "Together these used 1.7 vCPU-hours.", "Of these, the runs added for a study of the band edges with spin–orbit coupling (methods run: r²SCAN, r²SCAN+SOC) used 57 vCPU-minutes.", "A calculation may also rest on runs that weren't added for it."]}}